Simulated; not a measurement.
{"formula": "C11H18N6", "space_group": "P-1", "property": "refractive index and optical absorption", "method": {"name": "r²SCAN+rVV10 by independent particles, moved to HSE06's gap, without excitons, local fields, phonons or spin–orbit coupling", "program": "dft", "known_error": "In our tests on three crystals of molecules or rare-gas atoms the refractive index was 6 to 9% too high, partly because their relaxed cells are denser than the measured ones."}, "notes": ["Local fields, which are strong in a molecule or a molecular ion, would lower the index most along its bonds, and can halve the birefringence.", "The onsets rest on HSE06's gap, which is too narrow in such crystals, and leave out excitons, which lower a real edge and so take back much of that error, or reverse it. In our two tests, that gap lay 0.3 and 0.4 eV above the measured edge of absorption.", "Coordinates of k are in the reciprocal axes of the conventional cell.", "The remaining notes are on the crystal's structure and ground state.", "In a crystal of molecules, the gap in r²SCAN+rVV10 was typically 35 to 45% narrower than by G₀W₀ in our tests."], "values": {"refractive_index_at_long_wavelengths": 1.68, "electronic_permittivity": 2.83, "refractive_index_at_589_nm": 1.7, "refractive_index_at_589_nm_by_polarisation": {"at 37° from a": 1.66, "at 53° from c": 1.67, "at 33° from b": 1.78}, "birefringence_at_long_wavelengths": 0.111, "birefringence_at_589_nm": 0.119, "abbe_number": 48, "onset_of_direct_absorption_at_1_per_μm_eV": 5.92, "onset_above_band_gap_eV": 0.06, "onset_of_direct_absorption_at_10_per_μm_eV": 6.1, "direct_absorption_at_589_nm_per_μm": 0, "efficiency_of_an_ideal_solar_cell_0.5_μm_thick_by_direct_absorption_percent": 0.0}, "structure": {"cell": {"a": 5.413, "b": 10.201, "c": 10.313, "alpha": 75.79, "beta": 82.88, "gamma": 84.04}, "sites": [["C", "2i", 0.0213, 0.3648, 0.1665], ["C", "2i", 0.0646, 0.8517, 0.8036], ["C", "2i", 0.1361, 0.0806, 0.8211], ["C", "2i", 0.1495, 0.2679, 0.2839], ["C", "2i", 0.2808, 0.7137, 0.9709], ["C", "2i", 0.291, 0.598, 0.3887], ["C", "2i", 0.3539, 0.8599, 0.9478], ["C", "2i", 0.3646, 0.8192, 0.4598], ["C", "2i", 0.4244, 0.0887, 0.6053], ["C", "2i", 0.4143, 0.2612, 0.7144], ["C", "2i", 0.4645, 0.5443, 0.2788], ["H", "2i", 0.0397, 0.8931, 0.2257], ["H", "2i", 0.0588, 0.5389, 0.8127], ["H", "2i", 0.0658, 0.2869, 0.3811], ["H", "2i", 0.1259, 0.1264, 0.907], ["H", "2i", 0.1499, 0.3849, 0.0734], ["H", "2i", 0.113, 0.6462, 0.3514], ["H", "2i", 0.142, 0.6881, 0.0589], ["H", "2i", 0.1859, 0.8675, 0.4249], ["H", "2i", 0.2521, 0.5193, 0.48], ["H", "2i", 0.27, 0.1029, 0.5421], ["H", "2i", 0.3491, 0.2804, 0.2764], ["H", "2i", 0.3474, 0.8929, 0.0413], ["H", "2i", 0.3603, 0.512, 0.2097], ["H", "2i", 0.3474, 0.7967, 0.5693], ["H", "2i", 0.4418, 0.6402, 0.9843], ["H", "2i", 0.4157, 0.5439, 0.6748], ["H", "2i", 0.4943, 0.9824, 0.6291], ["H", "2i", 0.4597, 0.1271, 0.1069], ["N", "2i", 0.1091, 0.1291, 0.2753], ["N", "2i", 0.1602, 0.9361, 0.8652], ["N", "2i", 0.1699, 0.7207, 0.8472], ["N", "2i", 0.346, 0.1334, 0.7294], ["N", "2i", 0.3845, 0.3423, 0.7942], ["N", "2i", 0.4458, 0.6989, 0.4086]], "relaxed_in": "r²SCAN+rVV10", "starting_structure": "a measured one from the Crystallography Open Database"}, "ground_state": {"method": "r²SCAN+rVV10", "program": "dft", "energy_above_hull_meV_per_atom": 191, "magnetic_order": "none"}, "notes_on_the_results": {"notes": ["Every transition is moved up by 1.02 eV, which makes the least direct gap 5.91 eV, as in HSE06. The band gap in HSE06 is 5.85 eV, and without phonons nothing is absorbed between the two.", "The transition across r²SCAN+rVV10's least direct gap, at the zone-boundary point k = (0, 0.5, 0.5), is forbidden or nearly so: its Kane energy 2|p|²/m is under 0.01 eV. The first transition at that point whose mean Kane energy is 1 eV or more lies 0.58 eV higher.", "Some polarisation reaches 1 per μm at 5.91 eV, and at 6.00 eV all of them do, a spread of 0.09 eV. The first polarisation lies at 43° from c and the last at 24° from b, 81° apart.", "Up to 13 eV, the mean ε₂, smoothed by 0.1 eV, has a peak of 2.2 at 6.7 eV.", "The remaining notes are on the crystal's structure and ground state.", "Its volume ends 6% smaller than in the measured structure from which it began. The calculation leaves out thermal and zero-point expansion."]}, "run_times": {"this_property": ["HSE06 single point with band energies (70 atoms, 12 k-points, bands at 5 k-points): 21 s on 16 vCPUs (AMD EPYC).", "r²SCAN+rVV10 single point with independent-particle optics (70 atoms, 36 k-points, 18-point k-mesh for the optics, 240 bands, k·p interpolation between the k-points): 39 s on 16 vCPUs (AMD EPYC).", "r²SCAN+rVV10 single point with independent-particle optics (70 atoms, 36 k-points, 1 k-point for the optics, 105 empty bands): 21 s on 16 vCPUs (AMD EPYC).", "Together these used 22 vCPU-minutes."]}}